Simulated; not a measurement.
{"formula": "La3AgSn3", "space_group": "C2/m", "property": "relaxed structure and formation energy", "method": {"name": "r²SCAN", "program": "dft", "known_error": "On alloys and other crystals with few anions or none in our tests, it missed measured formation enthalpies by 0.05 eV per atom and volumes by 1.5% on average. Its competing phases and elements may have used any of our builds. Put on one zero, their energies agreed within 0.13 meV per atom in nine of ten, but about one magnetic run in fifty ended in another state."}, "notes": ["A learned potential took the relaxation's first steps, and DFT finished it. No distortion of lower symmetry was looked for, except any that an order of spins or orbitals brings, so the crystal may be unstable against one.", "The values with spin–orbit coupling rest on a further run, with no atom moved. All the others leave it out.", "The hull is built from a list of measured and predicted phases of these elements, in the same method. Most of those were relaxed by a learned potential and then loosely by DFT, which in a few left the potential's cell as it was.", "In our tests the cohesive energies of 22 transition metals missed by 0.4 eV per atom on average, and a compound carries its elements' errors in proportion.", "The states at the Fermi level are averaged over about 0.1 eV.", "A label such as La1 counts that element's sites, in the structure's order.", "The formation energy is relative to double hcp La, fcc Ag and grey Sn.", "Our list of phases has no other structure of this formula, so none was compared.", "r²SCAN puts grey tin, the reference for Sn, about 0.1 eV per atom too far below white tin, the metal (against the real difference in Mehl et al., arXiv:2010.07168). So a metal's formation energy can be about 0.1 eV too high for each Sn atom, as our fit to measured intermetallics also finds, with a wide scatter. That changes its energy above the hull only where elemental Sn is a competing phase."], "values": {"formation_energy_eV_per_atom": -0.808, "energy_above_hull_meV_per_atom": 27, "cohesive_energy_eV_per_atom": 4.3, "band_gap_eV": 0.0, "states_at_fermi_level_per_eV_per_atom": 0.46, "unenhanced_sommerfeld_coefficient_mJ_per_K2_per_mol_of_atoms": 1.09, "density_g_per_cm3": 7.02, "volume_Å3_per_atom": 29.78, "magnetic_order": "none", "formation_energy_with_spin_orbit_eV_per_atom": -0.811, "band_gap_with_spin_orbit_eV": 0.0, "states_at_fermi_level_with_spin_orbit_per_eV_per_atom": 0.46, "dimensions_of_bonding": 3, "is_polar": false, "nearest_neighbours_Å": {"Ag–Sn": 2.81, "Sn–Sn": 2.99, "La–Sn": 3.27}, "neighbours": {"La1": "7 Sn at 3.35 to 3.65 Å, 4 Ag (2 at 3.35, 1 at 3.53 and 1 at 3.59 Å) and 2 La at 4.01 and 4.02 Å", "La2": "7 Sn at 3.27 to 3.58 Å and 4 La (1 at 3.87, 1 at 3.90 and 2 at 4.21 Å)", "La3": "6 Sn at 3.30 to 3.50 Å, 2 Ag at 3.57 Å and 6 La at 3.90 to 4.27 Å", "Ag": "4 Sn (2 at 2.81, 1 at 2.86 and 1 at 3.06 Å) and 6 La at 3.35 to 3.59 Å", "Sn1": "3 Ag (2 at 2.81 and 1 at 3.06 Å), 1 Sn at 2.99 Å and 6 La at 3.34 to 3.65 Å", "Sn2": "2 Sn at 3.03 and 3.12 Å and 7 La at 3.27 to 3.58 Å", "Sn3": "1 Ag at 2.86 Å, 1 Sn at 3.03 Å and 7 La (2 at 3.35, 3 at 3.38 and 2 at 3.50 Å)"}, "lowest_mixture_of_other_formulas": [{"formula": "LaSn", "space_group": "Cmcm", "share_of_atoms": 0.571, "formation_energy_eV_per_atom": -0.919, "structure_is_from": "the Materials Project"}, {"formula": "LaAgSn", "space_group": "P6_3mc", "share_of_atoms": 0.429, "formation_energy_eV_per_atom": -0.722, "structure_is_by_analogy": true}], "energy_above_that_mixture_meV_per_atom": 27}, "structure": {"cell": {"a": 11.848, "b": 4.803, "c": 15.598, "beta": 110.05}, "sites": [["La", "4i", 0.0394, 0, 0.3846], ["La", "4i", 0.0968, 0, 0.9223], ["La", "4i", 0.2432, 0, 0.2259], ["Ag", "4i", 0.2588, 0, 0.6053], ["Sn", "4i", 0.3668, 0, 0.4529], ["Sn", "4i", 0.3733, 0, 0.9239], ["Sn", "4i", 0.4679, 0, 0.7666]], "relaxed_in": "r²SCAN", "before_relaxation": {"source": "a calculated one from the Alexandria database", "space_group": "C2/m", "cell": {"a": 11.84, "b": 4.806, "c": 15.551, "beta": 109.79}, "sites": [["La", "4i", 0.0362, 0, 0.3836], ["La", "4i", 0.0979, 0, 0.9221], ["La", "4i", 0.2409, 0, 0.2259], ["Ag", "4i", 0.2608, 0, 0.6062], ["Sn", "4i", 0.3659, 0, 0.4529], ["Sn", "4i", 0.3754, 0, 0.9247], ["Sn", "4i", 0.4715, 0, 0.7671]]}}, "notes_on_the_results": {"notes": ["No lower state came from starting with parallel or opposed spins."]}, "run_times": {"relaxation_and_ground_state": ["The learned potential PET-MAD, first guess at the structure, which DFT may not use (14 atoms): 11 s on 4 vCPUs (AMD EPYC).", "r²SCAN single point (14 atoms, 25 k-points, spin-polarised): 47 s on 4 vCPUs (AMD EPYC).", "r²SCAN single point, 11 runs (14 atoms): from 10 s (108 k-points, light settings) to 53 s (108 k-points, spin-polarised, light settings) on 16 vCPUs (AMD EPYC), summing to 5.1 min.", "r²SCAN relaxation (14 atoms, 120 k-points, 6 steps): 31 s on 16 vCPUs (AMD EPYC).", "r²SCAN single point with band energies (14 atoms, 120 k-points, bands at 168 k-points): 37 s on 16 vCPUs (AMD EPYC).", "r²SCAN single point with density of states (14 atoms, 54 k-points, 432-point k-mesh for the density of states): 21 s on 16 vCPUs (AMD EPYC).", "r²SCAN+SOC single point with density of states (14 atoms, 54 k-points, 432-point k-mesh for the density of states): 97 s on 16 vCPUs (AMD EPYC).", "Together these used 2.3 vCPU-hours."]}}